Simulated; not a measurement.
{"series": "Ions by the loss of vinyl from SiMeₙ(vinyl), in the gas", "what_changes": "the number of Me ligands, n", "about": "These values are gathered from the members' own records, and the series may have further members that aren't given here. A pair of members is compared in the methods that have both. The methods disagree on it if two put it in opposite orders, each by more than any stated margin, and it's otherwise too close to tell if one is within that margin. Signs are counted likewise. A percentage is null where the mean size is within the margin. Agreement between methods doesn't show that they're right.", "quantities": [{"quantity": "the threshold at 0 K of dissociative attachment, with the electron on what is lost, in eV", "methods_and_checks": ["A threshold is the least energy that an electron has to bring for the parts at rest, with no barrier or resonance calculated, and a negative one means that the step gives out energy. Single points in PySCF, in a triple-zeta basis with diffuse functions (quadruple zeta for CCSD(T)), on ωB97X-D3(BJ) structures, with a shared spin–orbit shift and, unless the value is vertical, zero-point energy. A member may never have been made. Each ion has the lowest form that any start reached. Other isomers weren't searched for, and may lie lower. Thresholds of attachment aren't checked against measurements."], "members": [{"member": "e⁻ + Si(vinyl) → Si + C2H3⁻", "ωB97M-V": 2.82, "PBE0-D3(BJ)": 2.94, "r²SCAN-D4": 2.91, "B2GP-PLYP-D3(BJ)": 2.81, "CCSD(T)": 2.74}, {"member": "e⁻ + SiMe(vinyl) → SiMe + C2H3⁻", "ωB97M-V": 3.0, "PBE0-D3(BJ)": 3.01, "r²SCAN-D4": 2.92, "B2GP-PLYP-D3(BJ)": 3.03, "CCSD(T)": 2.97}, {"member": "e⁻ + SiMe2(vinyl) → SiMe2 + C2H3⁻", "ωB97M-V": 2.29, "PBE0-D3(BJ)": 2.74, "r²SCAN-D4": 2.79, "B2GP-PLYP-D3(BJ)": 2.56, "CCSD(T)": 2.41}, {"member": "e⁻ + SiMe3(vinyl) → SiMe3 + C2H3⁻", "ωB97M-V": 3.66, "PBE0-D3(BJ)": 3.59, "r²SCAN-D4": 3.49, "B2GP-PLYP-D3(BJ)": 3.66, "CCSD(T)": 3.63}], "agreement": {"margin": 0.05, "all methods": {"on_each_member's_sign": {"agree": 4, "disagree": 0}, "on_each_pair's_order": {"agree": 5, "disagree": 0, "too_close_to_tell": 1}}, "PBE0-D3(BJ) against ωB97M-V": {"on_each_member's_sign": {"agree": 4, "disagree": 0}, "on_each_pair's_order": {"agree": 6, "disagree": 0}, "mean_difference": 0.127, "mean_absolute_difference_as_percent_of_the_mean_size": 5.5, "mean_absolute_difference_in_changes_between_members_as_percent_of_their_mean_size": 38.9}, "r²SCAN-D4 against ωB97M-V": {"on_each_member's_sign": {"agree": 4, "disagree": 0}, "on_each_pair's_order": {"agree": 5, "disagree": 0, "too_close_to_tell": 1}, "mean_difference": 0.085, "mean_absolute_difference_as_percent_of_the_mean_size": 7.1, "mean_absolute_difference_in_changes_between_members_as_percent_of_their_mean_size": 50.8}, "B2GP-PLYP-D3(BJ) against ωB97M-V": {"on_each_member's_sign": {"agree": 4, "disagree": 0}, "on_each_pair's_order": {"agree": 6, "disagree": 0}, "mean_difference": 0.0725, "mean_absolute_difference_as_percent_of_the_mean_size": 2.6, "mean_absolute_difference_in_changes_between_members_as_percent_of_their_mean_size": 20.3}, "CCSD(T) against ωB97M-V": {"on_each_member's_sign": {"agree": 4, "disagree": 0}, "on_each_pair's_order": {"agree": 6, "disagree": 0}, "mean_difference": -0.005, "mean_absolute_difference_as_percent_of_the_mean_size": 2.2, "mean_absolute_difference_in_changes_between_members_as_percent_of_their_mean_size": 14.0}}}, {"quantity": "the threshold at 0 K of dissociative ionisation, in eV", "methods_and_checks": ["A threshold is the least energy that an electron has to bring for the parts at rest, with no barrier or resonance calculated, and a negative one means that the step gives out energy. Single points in PySCF, in a triple-zeta basis with diffuse functions (quadruple zeta for CCSD(T)), on ωB97X-D3(BJ) structures, with a shared spin–orbit shift and, unless the value is vertical, zero-point energy. A member may never have been made. Each ion has the lowest form that any start reached. Other isomers weren't searched for, and may lie lower. The check that follows covers only the members that are marked as within it. On 16 measured thresholds of dissociative ionisation (of halomethanes, three hydrides and three carbonyls), ωB97M-V is off by a mean of 0.25 eV (2.1%), which passes the limit of 3% that was set beforehand, as do its trends."], "members": [{"member": "e⁻ + Si(vinyl) → Si⁺ + C2H3 + 2 e⁻", "ωB97M-V": 11.41, "PBE0-D3(BJ)": 11.66, "r²SCAN-D4": 11.66, "B2GP-PLYP-D3(BJ)": 11.41, "CCSD(T)": 11.52}, {"member": "e⁻ + SiMe(vinyl) → SiMe⁺ + C2H3 + 2 e⁻", "ωB97M-V": 10.49, "PBE0-D3(BJ)": 10.63, "r²SCAN-D4": 10.56, "B2GP-PLYP-D3(BJ)": 10.58, "CCSD(T)": 10.64}, {"member": "e⁻ + SiMe2(vinyl) → SiMe2⁺ + C2H3 + 2 e⁻", "ωB97M-V": 10.74, "PBE0-D3(BJ)": 10.82, "r²SCAN-D4": 10.73, "B2GP-PLYP-D3(BJ)": 10.8, "CCSD(T)": 10.93}, {"member": "e⁻ + SiMe3(vinyl) → SiMe3⁺ + C2H3 + 2 e⁻", "ωB97M-V": 10.41, "PBE0-D3(BJ)": 10.35, "r²SCAN-D4": 10.25, "B2GP-PLYP-D3(BJ)": 10.42, "CCSD(T)": 10.56}], "agreement": {"margin": 0.05, "all methods": {"on_each_member's_sign": {"agree": 4, "disagree": 0}, "on_each_pair's_order": {"agree": 6, "disagree": 0}}, "PBE0-D3(BJ) against ωB97M-V": {"on_each_member's_sign": {"agree": 4, "disagree": 0}, "on_each_pair's_order": {"agree": 6, "disagree": 0}, "mean_difference": 0.103, "mean_absolute_difference_as_percent_of_the_mean_size": 1.2, "mean_absolute_difference_in_changes_between_members_as_percent_of_their_mean_size": 30.5}, "r²SCAN-D4 against ωB97M-V": {"on_each_member's_sign": {"agree": 4, "disagree": 0}, "on_each_pair's_order": {"agree": 6, "disagree": 0}, "mean_difference": 0.0375, "mean_absolute_difference_as_percent_of_the_mean_size": 1.1, "mean_absolute_difference_in_changes_between_members_as_percent_of_their_mean_size": 40.3}, "B2GP-PLYP-D3(BJ) against ωB97M-V": {"on_each_member's_sign": {"agree": 4, "disagree": 0}, "on_each_pair's_order": {"agree": 6, "disagree": 0}, "mean_difference": 0.04, "mean_absolute_difference_as_percent_of_the_mean_size": 0.4, "mean_absolute_difference_in_changes_between_members_as_percent_of_their_mean_size": 9.8}, "CCSD(T) against ωB97M-V": {"on_each_member's_sign": {"agree": 4, "disagree": 0}, "on_each_pair's_order": {"agree": 6, "disagree": 0}, "mean_difference": 0.15, "mean_absolute_difference_as_percent_of_the_mean_size": 1.4, "mean_absolute_difference_in_changes_between_members_as_percent_of_their_mean_size": 7.4}}}, {"quantity": "the threshold at 0 K of dissociative attachment, with the electron on what remains, in eV", "methods_and_checks": ["A threshold is the least energy that an electron has to bring for the parts at rest, with no barrier or resonance calculated, and a negative one means that the step gives out energy. Single points in PySCF, in a triple-zeta basis with diffuse functions (quadruple zeta for CCSD(T)), on ωB97X-D3(BJ) structures, with a shared spin–orbit shift and, unless the value is vertical, zero-point energy. A member may never have been made. Each ion has the lowest form that any start reached. Other isomers weren't searched for, and may lie lower. Thresholds of attachment aren't checked against measurements."], "members": [{"member": "e⁻ + Si(vinyl) → Si⁻ + C2H3", "ωB97M-V": 2.24, "PBE0-D3(BJ)": 2.02, "r²SCAN-D4": 1.84, "B2GP-PLYP-D3(BJ)": 2.16, "CCSD(T)": 2.01}, {"member": "e⁻ + SiMe(vinyl) → SiMe⁻ + C2H3", "ωB97M-V": 3.0, "PBE0-D3(BJ)": 2.63, "r²SCAN-D4": 2.39, "B2GP-PLYP-D3(BJ)": 2.88, "CCSD(T)": 2.8}, {"member": "e⁻ + SiMe2(vinyl) → SiMe2⁻ + C2H3", "ωB97M-V": 2.67, "PBE0-D3(BJ)": 2.71, "r²SCAN-D4": 2.59, "B2GP-PLYP-D3(BJ)": 2.75, "CCSD(T)": 2.63}, {"member": "e⁻ + SiMe3(vinyl) → SiMe3⁻ + C2H3", "ωB97M-V": 3.44, "PBE0-D3(BJ)": 3.4, "r²SCAN-D4": 3.27, "B2GP-PLYP-D3(BJ)": 3.49, "CCSD(T)": 3.39}], "agreement": {"margin": 0.05, "all methods": {"on_each_member's_sign": {"agree": 4, "disagree": 0}, "on_each_pair's_order": {"agree": 5, "disagree": 1}}, "PBE0-D3(BJ) against ωB97M-V": {"on_each_member's_sign": {"agree": 4, "disagree": 0}, "on_each_pair's_order": {"agree": 5, "disagree": 1}, "mean_difference": -0.148, "mean_absolute_difference_as_percent_of_the_mean_size": 5.9, "mean_absolute_difference_in_changes_between_members_as_percent_of_their_mean_size": 35.9}, "r²SCAN-D4 against ωB97M-V": {"on_each_member's_sign": {"agree": 4, "disagree": 0}, "on_each_pair's_order": {"agree": 5, "disagree": 1}, "mean_difference": -0.315, "mean_absolute_difference_as_percent_of_the_mean_size": 11.1, "mean_absolute_difference_in_changes_between_members_as_percent_of_their_mean_size": 46.3}, "B2GP-PLYP-D3(BJ) against ωB97M-V": {"on_each_member's_sign": {"agree": 4, "disagree": 0}, "on_each_pair's_order": {"agree": 6, "disagree": 0}, "mean_difference": -0.0175, "mean_absolute_difference_as_percent_of_the_mean_size": 2.9, "mean_absolute_difference_in_changes_between_members_as_percent_of_their_mean_size": 18.6}, "CCSD(T) against ωB97M-V": {"on_each_member's_sign": {"agree": 4, "disagree": 0}, "on_each_pair's_order": {"agree": 6, "disagree": 0}, "mean_difference": -0.13, "mean_absolute_difference_as_percent_of_the_mean_size": 4.6, "mean_absolute_difference_in_changes_between_members_as_percent_of_their_mean_size": 18.3}}}]}